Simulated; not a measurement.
{"formula": "Cu3SbSe3", "space_group": "Pnma", "property": "point defect", "of": {"defect": "Se vacancy", "site": ["Se", "8d", 0.1576, 0.0598, 0.8449]}, "method": {"name": "HSE06 supercell at one k-point, with the atoms held where r²SCAN left them after a search in PBEsol, and corrected for its size", "program": "VASP 6.6.1, with our DFT code for the band gap and the permittivities, and pydefect 0.10.1 for the correction", "known_error": "Seven anion vacancies' levels were 0.5 eV from measured ones on average."}, "notes": ["Only the nearest neighbours are listed, so longer bonds may be left out.", "The remaining notes are on the crystal's structure and ground state.", "r²SCAN puts Cu's and Ag's filled d levels too high, so such a compound's gap is typically 0.6 to 1.1 eV too narrow, and can close."], "caution": "Some of these results are doubtful; see the notes after them.", "values": {"host_band_gap_eV": 1.32, "stable_charges": [2, 1, 0], "further_charges_may_be_stable": true, "transition_levels": [{"charges": "+2/+1", "above_valence_band_eV": 0.03, "below_conduction_band_eV": 1.29}, {"charges": "+1/0", "above_valence_band_eV": 0.36, "below_conduction_band_eV": 0.96}]}, "structure": {"cell": {"a": 8.017, "b": 10.604, "c": 6.829}, "sites": [["Cu", "4c", 0.209, 0.25, 0.0532], ["Cu", "8d", 0.1034, 0.0508, 0.2269], ["Sb", "4c", 0.2472, 0.25, 0.6165], ["Se", "4c", 0.0089, 0.25, 0.3555], ["Se", "8d", 0.1576, 0.0598, 0.8449]], "relaxed_in": "r²SCAN", "starting_structure": "a measured one from the Crystallography Open Database"}, "ground_state": {"method": "r²SCAN", "program": "our DFT code", "energy_above_hull_meV_per_atom": 31, "magnetic_order": "none"}, "notes_on_the_results": {"notes": ["Charges from +2 to 0 were calculated, in a supercell of 56 atoms whose images lie 10.5 Å apart. There, at one mean-value k-point, away from Γ, VASP relaxed eight defect structures with PBEsol, and then, with r²SCAN, the best at each charge that the defect held. A relaxation stops, often at its first step in the second functional, once it is predicted to gain under 4 meV more in the first or 8 meV in the second, and that gain is counted. One that runs out of steps may have up to 50 meV left. The size correction (after Kumagai and Oba) uses a static permittivity of 12.2 to 18.9 by axis. Of two sites it is on the one that is lowest at a charge of +2, by 0.29 eV in PBEsol. Its other charges were started only there, and on another site its levels may differ.", "VASP then ran HSE06 on three of the defect's structures and on the perfect cell, with the atoms held. Those are the states that were stable in r²SCAN or might become so, and the hybrid hasn't tested any other charge. The valence-band top is the perfect cell's highest level, moved by r²SCAN's step from its k-point to the true top, and the gap of 1.3 eV is HSE06's by our DFT code. These values leave out spin–orbit coupling, which narrows the ground state's gap by 0.03 eV.", "As the Fermi level rises through the gap, the defect's charge seems to go from +2 to +1, then 0. (+2/+1) lies 0.03 eV above the valence-band top and 1.29 eV below the conduction-band bottom. (+1/0) lies 0.36 eV above the valence-band top and 0.96 eV below the conduction-band bottom. No negative state was found to be stable in the gap.", "Counting from the valence-band top, the study from r²SCAN's energies, in the same gap, has (+1/0) at 0.42 eV. Not all of that study's levels are settled.", "At a charge of +2, one Cu atom nearby moves 1.6 Å away from the site, and then has 3 Se at 2.36 to 2.69 Å, 2 Cu at 2.52 to 2.76 Å and 1 Sb at 2.73 Å. At a charge of +1, with one unpaired electron and 63% of the atoms' spin on one Sb, one Cu and one Se, one Cu atom nearby moves 1.6 Å away from the site, and then has 3 Se at 2.35 to 2.72 Å, 2 Cu at 2.54 to 2.76 Å and 1 Sb at 2.73 Å. At a charge of 0, one Cu atom nearby moves 1.6 Å away from the site, and then has 2 Se at 2.32 Å, 3 Cu at 2.60 to 2.68 Å and 1 Sb at 2.78 Å, while one other Cu atom moves 1.3 Å.", "No run was made at a negative charge, since the search stops where PBEsol shows no level of the defect's own for more electrons, so such a state isn't ruled out. That near the valence-band top, and at so high a charge, (+2/+1) may not lie in the gap at all, given the error of the correction for the cell's size.", "The study in r²SCAN has these doubts, which the hybrid hasn't tested. With the Fermi level at the conduction-band bottom, Sb on Se's site and a distant vacancy of Sb together cost 2.3 eV less, so there this vacancy may turn into such a pair. A separate search, for the crystal's doping limits, found this defect lower, with a formation energy at the valence-band top of 3.54 eV at a charge of −2, though perhaps on another site. So a stable charge or a level may be missing or wrong here."]}, "run_times": {"this_property": ["Our DFT code, HSE06 single point with band energies (28 atoms, 36 k-points, bands at 4 k-points): 9.9 min on 32 vCPUs (AMD EPYC).", "Our DFT code, r²SCAN single point with band energies (28 atoms, 54 k-points, bands at 4 k-points): 16 s on 16 vCPUs (AMD EPYC).", "Our DFT code, r²SCAN DFPT Γ-point phonons, permittivity and Born charges with their ground state (28 atoms, 54 k-points, further k-points of its own for the field's response): 7.7 min on 16 vCPUs (AMD EPYC).", "pydefect, finite-size charge corrections, 9 runs: 2 to 3 s each on 4 vCPUs, summing to 20 s.", "Its runs, timed or not, include those on the perfect crystal, and the semilocal search for the defect's structures."]}}